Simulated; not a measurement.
{"formula": "MnNi2Ge3", "space_group": "Cmmm", "property": "magnetic ground state among collinear orders", "method": {"name": "r²SCAN", "program": "dft", "known_error": "On metals of V to Ni other than oxides and halides in our tests, it told rightly whether a magnet has a net moment or is an antiferromagnet in 82 of 96, made strong magnets' net moments 14% too large on average, and gave moments to 13 of 22 that have no magnetic order. Its competing phases and elements may have used any of our builds. Put on one zero, their energies agreed within 0.13 meV per atom in nine of ten, but about one magnetic run in fifty ended in another state."}, "notes": ["The moments are spins alone, and a site's is that within a sphere whose radius is about 0.4 of its atom's shortest bond.", "A label such as Ge1 counts that element's sites, in the structure's order.", "Plain r²SCAN's moments in the antiferromagnetic metals that we tested were about right where the measured ones are large, but 1 to 2 μB too high where those are about 2 μB or less. Plain r²SCAN also gives moments, small or large, to many metals that have no magnetic order."], "caution": "Some of these results are doubtful; see the notes after them.", "structure": {"cell": {"a": 4.981, "b": 8.961, "c": 3.932}, "sites": [["Mn", "2a", 0, 0, 0], ["Ni", "4e", 0.25, 0.25, 0], ["Ge", "2b", 0.5, 0, 0], ["Ge", "4j", 0, 0.1738, 0.5]], "relaxed_in": "r²SCAN", "starting_structure": "a calculated one from the Open Quantum Materials Database"}, "values": {"magnetic_order": "antiferromagnetic", "kind_of_order_is_decided_in_this_method": true, "net_moment_μB_per_formula_unit": 0.0, "site_moments_μB": {"Mn": [2.95, -2.95], "Ge1": [0.14, -0.14], "Ge2": [0.05, -0.05]}, "list_of_orders": [{"order": "the ground state's order (spins opposed in none of the Mn–Mn pairs at 3.94 Å, none at 5.04 Å and all at 5.11 Å)", "energy_meV_per_magnetic_atom": -162}, {"order": "spins opposed in all of the Mn–Mn pairs at 3.94 Å, none at 5.04 Å and none at 5.11 Å", "energy_meV_per_magnetic_atom": -60}, {"order": "spins opposed in all of the Mn–Mn pairs at 3.94 Å, none at 5.04 Å and all at 5.11 Å", "energy_meV_per_magnetic_atom": -57}, {"order": "spins opposed in none of the Mn–Mn pairs at 3.94 Å, all at 5.04 Å and half at 5.11 Å", "energy_meV_per_magnetic_atom": -41}, {"order": "parallel spins", "energy_meV_per_magnetic_atom": 0}]}, "ground_state": {"method": "r²SCAN", "program": "dft", "energy_above_hull_meV_per_atom": 121}, "notes_on_the_results": {"notes": ["By their coarse meshes of k-points, the list's energies can be several meV off.", "Spins are parallel out to 4.98 Å, and opposed in all of the Mn–Mn pairs at 5.13 Å and in none at 6.35 Å. The spins form alternating (010) layers, 4.5 Å apart.", "This is the lowest state found from six collinear starts. The list's distances and energies, per Mn, are from rougher runs with fewer k-points, on the structure relaxed from parallel spins. With the two compared states relaxed and with the full k-points, this state lies 168 meV per Mn below parallel spins. The list leaves out further states, from −24 up."]}}